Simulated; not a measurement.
{"formula": "KYbS2", "space_group": "R-3m", "property": "surface energy and work function", "of": {"face": "(1 0 -1 4)", "termination": "S, with KYb at 0.20 Å beneath it as cut"}, "method": {"name": "r²SCAN on a slab", "program": "dft", "known_error": "In our r²SCAN tests on four faces of Fe and Ni, work functions were 0.25 to 1.0 eV too low, and Fe's mean surface energy matched measurement; other magnets' are untested."}, "notes": ["The slab was started in the crystal's magnetic order, and no other was tried at the face.", "Its f electrons can settle in other orbitals than the crystal's, which isn't checked directly. In our tests that moved a metal's surface energy by about 0.1 J/m², and made an oxide's far too high.", "The surface stress is rough: in our test on one face of a metal, it went from 0.8 to 1.9 N/m with the mesh and the thickness.", "The moments are sizes, for each element's outermost atoms, however deep those lie. Each is within a sphere whose radius is about 0.4 of its atom's shortest bond, so a change in that bond at the face changes the value by that alone.", "The cut breaks 5.8 K–S (3.19 Å) and 5.8 Yb–S (2.73 Å) bonds per nm², for the two new faces together.", "The slab is bare and stoichiometric. A learned potential (PET-OMat) chose its cut and starting positions, from which r²SCAN relaxed it. A reconstruction may have been missed, and no other thickness was tried.", "The values leave out spin–orbit coupling.", "The remaining notes are on the crystal's structure and ground state.", "r²SCAN binds trivalent Yb too weakly, by about 0.6 eV for each Yb atom beyond its usual error, and divalent YbCl₂ by 0.4, in our tests against measurement. It also puts Yb's filled 4f levels too high, which narrows the gap of a compound of divalent Yb or closes it.", "r²SCAN can give a metal moments that are too large, or that the real one lacks, and can choose the wrong order."], "caution": "The crystal's structure or ground state is in some doubt; see the notes after the results.", "values": {"surface_energy_J_per_m2": 0.42, "work_function_eV": 4.77, "tensile_surface_stress_averaged_over_directions_N_per_m": 0.7, "outer_atoms_move_out_from_slab_middle_A": {"S": 0.0}, "moment_within_spheres_of_topmost_atoms_μB": {"Yb": 0.73}, "their_moment_within_spheres_in_the_crystal_μB": {"Yb": 0.77}}, "structure": {"cell": {"a": 4.018, "c": 21.696}, "sites": [["K", "3a", 0, 0, 0], ["Yb", "3b", 0, 0, 0.5], ["S", "6c", 0, 0, 0.2327]], "relaxed_in": "r²SCAN", "starting_structure": "a measured one from the Crystallography Open Database", "slab": {"atoms": 32, "thickness_A": 11.7, "surface_cell": {"a": 8.04, "b": 8.59, "gamma": 90.0}}}, "ground_state": {"method": "r²SCAN", "program": "dft", "energy_above_hull_meV_per_atom": 0, "magnetic_order": "antiferromagnetic"}, "notes_on_the_results": {"notes": ["The remaining notes are on the crystal's structure and ground state.", "With an open 4f shell on Yb, the crystal may really have a gap: in our tests r²SCAN left none in NaYbS₂, to which HSE06 gave 2.2 eV."]}, "run_times": {"this_property": ["The learned potential PET-OMat, first guess at the structure, which DFT may not use (16 atoms): 5 s on 4 vCPUs (AMD EPYC).", "The learned potential PET-OMat, screening and relaxations of candidate slabs, 4 runs: from 44 s (at most 96 atoms, 1 face) to 3.3 min (at most 124 atoms, 1 face) on 16 vCPUs, summing to 7.9 min.", "r²SCAN relaxation in a fixed cell, 3 runs (spin-polarised, cell with vacuum): from 1.7 min (32 atoms, 25 k-points, 4 steps) to 6.5 min (64 atoms, 15 k-points, 4 steps) on 16 vCPUs (Intel Xeon), summing to 12 min.", "r²SCAN single point, 6 runs (spin-polarised): from 42 s (16 atoms, 504 k-points) to 9.9 min (64 atoms, 28 k-points, cell with vacuum) on 16 vCPUs, summing to 24 min.", "Together these used 12 vCPU-hours.", "These runs were for 3 cuts of its faces together."]}}